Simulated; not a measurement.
{"fragment": "MoHCp", "formula": "MoC5H6", "abbreviations": {"Cp": "cyclopentadienyl, C5H5"}, "face": "Mo(110)", "about": "Part of a network of reactions for the thermal atomic layer deposition of Mo on itself. The slab was cut from the crystal at rev-vdW-DF2's lattice (a = 3.149 Å), and is 6.7 Å thick, with its lowest 50% of atoms held. In rev-vdW-DF2's tests of this slab with Cl, CO and an adatom, a finer k-mesh than the energies' moved an energy of adsorption by up to 0.03 eV (1.5%), a wider cell (where the site was the same) by 0.02 eV (0.8%), and more held layers by 0.02 eV (0.9%), where the percentages are of those energies' mean size. ", "method": "Plane-wave PAW DFT. rev-vdW-DF2 made the structures and vibrations, from starts that learned potentials proposed, and r²SCAN+rVV10, optB88-vdW and RPBE are single points on those structures. optB88-vdW is close kin to rev-vdW-DF2, so their agreement shows little, and RPBE has no dispersion, so it binds large fragments too weakly. A star marks what is adsorbed. Each fragment is alone in its cell on a clean face, where a film that grows is crowded and rough. Energies are electronic, with no zero-point energy unless they say so. The slab is Mo64, with its lowest 32 atoms held, in a cell of 1.12 nm² by 25 Å, with a dipole correction. Its k-mesh is 2×2 shifted for structures and 3×3 for energies, which are extrapolated from a Gaussian smearing of 0.2 eV. Each energy had a search for lower electronic states. rev-vdW-DF2's also tested for a magnet, and the other methods have spin only where it found one. Free molecules and solids were relaxed in rev-vdW-DF2 too, in cells and meshes of their own, and each method has one cutoff for them and the slab. Atoms count as bonded within 1.22 times the sum of their covalent radii plus 0.1 Å, and hollows of different stacking aren't told apart. Wavenumbers are with the slab held still, so by the reduced mass the stretch of a bond to one of its atoms is too low, by up to about half where that atom is much the lighter.", "search": "The learned potential PET-MAD relaxed 112 starts, which were made by docking it at random sites. It then tried 96 changes to the lowest. Another learned potential relaxed 144 more starts. DFT relaxed 5 of the proposed structures.", "known_errors": ["Against 9 binding energies of H, O and small molecules on Ru, Rh and Ir, derived from measurements, the mean absolute error was 0.33 eV (29% of the mean size) in rev-vdW-DF2, 0.49 (43%) in r²SCAN+rVV10, 0.33 (29%) in optB88-vdW and 0.29 (25%) in RPBE. In rev-vdW-DF2, all of them were too strong. RPBE's error is mostly that of NH₃ and two alkanes, which it binds too weakly or not at all. In rev-vdW-DF2, 7 differences between them of over 0.2 eV (0.61 on average) were 25% off, and 100% had the right sign. So rev-vdW-DF2 missed our pass mark (0.2 eV and 25%, with differences under 50% off and 85% right in sign). Trends between faces are barely tested. No measured case had a halogen, a precursor or a large ligand, or was on Mo or a compound.", "In all 26 whole reactions that were checked against tabulated enthalpies (of metal halides, carbonyls and RuO₄), all four methods put the way from the gaseous precursor to the film too far uphill, by a mean 1.6 to 1.9 eV a molecule (47% to 57% of the mean size). Their spread doesn't show this error, and how it's shared among the steps is unknown.", "A random 75 early fragments were searched again, about three times as hard and from another seed. In rev-vdW-DF2 that found a state over 0.1 eV lower (3% of a mean formation energy) in 6 of them, by at most 0.8 eV. The larger ones among them had had about 50 to 65 starts on PET-MAD, where later ones have 112."], "formation_energy_eV": {"reaction": "Mo(solid) + 5 CH4(g) → MoH(Cp)* + 7 H2(g)", "rev-vdW-DF2": 3.9, "r²SCAN+rVV10": 4.41, "optB88-vdW": 3.98, "RPBE": 5.8, "range": "1.90 eV, 42% of their mean size (0.51 eV without RPBE)", "signs": "agree"}, "in_rev-vdW-DF2": {"bonded": "Mo to 4 Mo; C to 2 Mo (×2); C to 1 Mo (×3); H to 1 Mo", "bonds_to_the_slab_Å": {"Mo1–Mo(s)": [2.42, 2.43, 2.79, 2.93], "C2–Mo(s)": [2.35, 2.54], "C4–Mo(s)": [2.32], "C6–Mo(s)": [2.31], "C8–Mo(s)": [2.36, 2.56], "C10–Mo(s)": [2.15], "H12–Mo(s)": [1.87]}, "own_bonds_Å": {"C2–C4": 1.49, "C4–C6": 1.49, "C6–C8": 1.48, "Mo1–C10": 2.52, "C2–C10": 1.49, "C8–C10": 1.49, "Mo1–H12": 1.88}, "bader_charge_e": -1.36, "bader_charges_e": {"Mo1": 0.25, "C2": -0.25, "C4": -0.25, "C6": -0.24, "C8": -0.25, "C10": -0.31}, "work_function_eV": {"clean": 4.84, "with_it": 4.05}, "d_band_centre_of_the_bonded_atoms_when_clean_eV": -0.21, "largest_move_of_a_slab_atom_Å": 0.17, "wavenumbers_cm-1": "89 102 105 159 193 224 261 276 398 409 535 543 696 701 745 753 783 859 872 898 907 936 969 1004 1143 1146 1187 1189 1244 1272 1322 2678 3019 3028 3042 3054", "poses_and_their_eV_above_it_on_the_structures_mesh": [["Mo to 4 Mo; C to 2 Mo (×2); C to 1 Mo (×3); H to 1 Mo", 0.0], ["Mo to 4 Mo; H to 1 Mo", 0.21], ["Mo to 4 Mo; C to 1 Mo (×3); C to 2 Mo (×2); H to 1 Mo", 0.38], ["Mo to 3 Mo; C to 2 Mo (×3); C to 1 Mo (×2); H to 2 Mo", 0.46], ["Mo to 3 Mo; C to 2 Mo (×3); C to 1 Mo (×2); H to 2 Mo", 0.53]], "structure_Å": "Mo1 0.00 0.00 1.88; C2 -3.43 1.02 2.09; H3 -3.76 0.08 2.55; C4 -4.33 2.21 2.11; H5 -5.22 2.18 2.74; C6 -3.45 3.41 2.12; H7 -3.71 4.28 2.73; C8 -2.05 2.93 2.09; H9 -1.25 3.53 2.53; C10 -2.02 1.45 2.30; H11 -1.48 1.06 3.21; H12 1.53 -1.09 1.96; Mo(s) -0.86 -1.34 0.05; Mo(s) -1.80 1.26 0.17; Mo(s) 1.92 -1.37 0.15; Mo(s) 0.97 1.25 0.05; Mo(s) -4.48 1.24 0.00; Mo(s) -2.66 3.81 -0.01"}, "notes_on_the_results": {"doubts": ["It has a ring that lies on the slab, and holds its Mo by only one carbon, so it's well on the way to splitting."]}, "run_times": ["a search for a fragment's poses with the learned potential PET-MAD (76 atoms): 721 s on 16 vCPUs (AMD EPYC).", "relaxations with a learned potential, and not DFT (76 atoms): 24 s on one shared H100.", "rev-vdW-DF2 relaxation of a slab, 6 runs (64 to 76 atoms): 29 to 535 s each on 16 vCPUs (AMD EPYC).", "rev-vdW-DF2 single point on a slab, with a search for lower electronic states, 3 runs (64 to 76 atoms): 20 to 411 s each on 16 vCPUs (AMD EPYC).", "r²SCAN+rVV10 single point on a slab, with a search for lower electronic states, 2 runs (64 to 76 atoms): 166 to 177 s each on 16 vCPUs (AMD EPYC).", "optB88-vdW single point on a slab, with a search for lower electronic states, 2 runs (64 to 76 atoms): 41 to 69 s each on 16 vCPUs (AMD EPYC).", "RPBE single point on a slab, with a search for lower electronic states, 2 runs (64 to 76 atoms): 45 to 66 s each on 16 vCPUs (AMD EPYC).", "rev-vdW-DF2 force constants of an adsorbate by finite differences in the DFT code, 2 runs (76 atoms): 687 to 927 s each on 16 vCPUs (AMD EPYC)."]}